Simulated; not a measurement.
{"formula": "LaCu2Al10", "space_group": "Fmmm", "property": "Bader charges", "method": {"name": "r²SCAN, with Bader's analysis of the density", "program": "our DFT code", "known_error": "In our tests on over 100 crystals, our DFT code's and VASP's mean charges of an element differed by 0.01 e in the median, and by about 0.3 e at most, in perchlorates, where our DFT code's match a calculation with all the electrons."}, "notes": ["Sites are numbered by element in the order of the structure's list, and are given only where an element's atoms differ by 0.05 e or more.", "A Bader charge is not an oxidation state: in a salt it's usually smaller, and in an alloy it also counts how the atoms share the space.", "Our own script averages the atoms' charges, and gives any maximum of the density on a bond between two like atoms of a non-metal or metalloid to those atoms.", "Electrons between the atoms, as in an electride, count as an atom's unless the density has a maximum there."], "structure": {"cell": {"a": 5.152, "b": 12.469, "c": 13.561}, "sites": [["La", "4a", 0, 0, 0], ["Cu", "8d", 0.25, 0, 0.25], ["Al", "8e", 0.25, 0.25, 0], ["Al", "16m", 0, 0.1095, 0.379], ["Al", "16m", 0, 0.173, 0.1805]], "relaxed_in": "r²SCAN", "starting_structure": "a calculated one from the Materials Project"}, "values": {"mean_charges_e": {"La": 1.26, "Cu": -1.31, "Al": 0.14}, "charges_of_unlike_sites_e": {"Al1": -0.06, "Al2": 0.05, "Al3": 0.33}, "mean_basin_volumes_Å3": {"La": 22.3, "Cu": 18.4, "Al": 15.9}}, "ground_state": {"method": "r²SCAN", "program": "our DFT code", "energy_above_hull_meV_per_atom": 40, "magnetic_order": "none"}, "run_times": {"this_property": ["Our DFT code, r²SCAN single point with Bader charges (13 atoms, 384 k-points): 13 s on 16 vCPUs (AMD EPYC)."]}}